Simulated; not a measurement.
{"formula": "K2InTiCl6", "space_group": "P-1", "property": "magnetic ground state among collinear orders", "method": {"name": "r²SCAN+U+rVV10 (U = 1.4 eV on Ti)", "program": "dft", "known_error": "On oxides and halides with a U in our tests, it told rightly whether a magnet has a net moment or is an antiferromagnet in 158 of 184, missed measured ordered moments by 0.3 μB on average, and gave an order to 10 of 11 that really have none. Its competing phases and elements may have used any of our builds. Put on one zero, their energies agreed within 0.13 meV per atom in nine of ten, but about one magnetic run in fifty ended in another state."}, "notes": ["The moments are spins alone, and a site's is that within a sphere whose radius is about 0.4 of its atom's shortest bond.", "In our tests on five chlorides and bromides, the gap in r²SCAN with a U was up to 1.5 eV too narrow.", "A U can give moments to a compound with one d electron that really has none, as it does the metal SrVO₃, and VO₂, whose ions really pair.", "With a U, an order of the d orbitals can distort a crystal far more than it really does."], "caution": "Some of these results are doubtful; see the notes after them.", "values": {"magnetic_order": "ferromagnetic", "kind_of_order_is_decided_in_this_method": false, "net_moment_μB_per_formula_unit": 1.0, "magnetisation_T": 0.041, "site_moments_μB": {"Ti": 0.83}, "list_of_orders": [{"order": "spins opposed in all of the Ti–Ti pairs at 6.83 Å, none at 7.04 Å and none at 7.60 Å", "energy_meV_per_magnetic_atom": -0.3}, {"order": "spins opposed in none of the Ti–Ti pairs at 6.83 Å, none at 7.04 Å and all at 7.60 Å", "energy_meV_per_magnetic_atom": -0.3}, {"order": "spins opposed in none of the Ti–Ti pairs at 6.83 Å, all at 7.04 Å and none at 7.60 Å", "energy_meV_per_magnetic_atom": -0.2}, {"order": "spins opposed in all of the Ti–Ti pairs at 6.83 Å, none at 7.04 Å and all at 7.60 Å", "energy_meV_per_magnetic_atom": -0.2}, {"order": "parallel spins", "energy_meV_per_magnetic_atom": 0}]}, "structure": {"cell": {"a": 6.829, "b": 7.043, "c": 7.604, "alpha": 64.99, "beta": 63.79, "gamma": 65}, "sites": [["K", "2i", 0.269, 0.2312, 0.2689], ["In", "1a", 0, 0, 0], ["Ti", "1h", 0.5, 0.5, 0.5], ["Cl", "2i", 0.1707, 0.3722, 0.6582], ["Cl", "2i", 0.2748, 0.8123, 0.6424], ["Cl", "2i", 0.3933, 0.7218, 0.1848]], "relaxed_in": "r²SCAN+U+rVV10 (U = 1.4 eV on Ti)", "starting_structure": "a calculated one from the Alexandria database"}, "ground_state": {"method": "r²SCAN+U+rVV10", "program": "dft", "energy_above_hull_meV_per_atom": 39}, "notes_on_the_results": {"notes": ["By their coarse meshes of k-points, the list's energies can be several meV off.", "The lowest orders that were compared lie within 1 meV per magnetic atom of each other, so in this method the crystal would order only below about 10 K, if at all, unless other pairs of spins couple more strongly.", "The crystal's relaxation moved far from the starting structure.", "The crystal's relaxation began in space group R3 with 10 atoms in the primitive cell, and didn't keep that symmetry.", "The magnetic order is undecided, since the lowest states are too close to rank with confidence. One of them has opposed spins and no net moment, and the values are for another.", "No state is clearly lower than this one, of those found from 13 collinear starts. The list's distances and energies, per Ti, are from rougher runs with fewer k-points, on the structure relaxed from parallel spins. With the two compared states relaxed and with the full k-points, the best other state lies 0.2 meV per Ti lower. That is so slight that parallel spins are shown by convention. The gap depends on the order: in r²SCAN+U+rVV10 and on the same k-points, another state, with opposed spins and no net moment, has a gap that is 0.11 eV wider. The list leaves out further states, from −0.1 up.", "The electrons with a U may settle in several states, and this is the lowest that a search found in this cell. The orbitals with a U have less symmetry than the starting structure, and the atoms were free to follow."]}}